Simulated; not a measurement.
{"fragment": "cyclo[C(CH2CH3)CH2CH2CH2CH2CH]", "formula": "C8H14", "face": "Mo(110)", "about": "Part of a network of reactions for the thermal atomic layer deposition of Mo on itself. The slab was cut from the crystal at rev-vdW-DF2's lattice (a = 3.149 Å), and is 6.7 Å thick, with its lowest 50% of atoms held. In rev-vdW-DF2's tests of this slab with Cl, CO and an adatom, a finer k-mesh than the energies' moved an energy of adsorption by up to 0.03 eV (1.5%), a wider cell (where the site was the same) by 0.02 eV (0.8%), and more held layers by 0.02 eV (0.9%), where the percentages are of those energies' mean size. ", "method": "Plane-wave PAW DFT. rev-vdW-DF2 made the structures and vibrations, from starts that learned potentials proposed, and r²SCAN+rVV10, optB88-vdW and RPBE are single points on those structures. optB88-vdW is close kin to rev-vdW-DF2, so their agreement shows little, and RPBE has no dispersion, so it binds large fragments too weakly. A star marks what is adsorbed. Each fragment is alone in its cell on a clean face, where a film that grows is crowded and rough. Energies are electronic, with no zero-point energy unless they say so. The slab is Mo64, with its lowest 32 atoms held, in a cell of 1.12 nm² by 25 Å, with a dipole correction. Its k-mesh is 2×2 shifted for structures and 3×3 for energies, which are extrapolated from a Gaussian smearing of 0.2 eV. Each energy had a search for lower electronic states. rev-vdW-DF2's also tested for a magnet, and the other methods have spin only where it found one. Free molecules and solids were relaxed in rev-vdW-DF2 too, in cells and meshes of their own, and each method has one cutoff for them and the slab. Atoms count as bonded within 1.22 times the sum of their covalent radii plus 0.1 Å, and hollows of different stacking aren't told apart. Wavenumbers are with the slab held still, so by the reduced mass the stretch of a bond to one of its atoms is too low, by up to about half where that atom is much the lighter.", "search": "The learned potential PET-MAD relaxed 64 starts, which were made by docking it at random sites. It then tried 32 changes to the lowest. Another learned potential relaxed 96 more starts. DFT relaxed 5 of the proposed structures.", "known_errors": ["Against 9 binding energies of H, O and small molecules on Ru, Rh and Ir, derived from measurements, the mean absolute error was 0.33 eV (29% of the mean size) in rev-vdW-DF2, 0.49 (43%) in r²SCAN+rVV10, 0.33 (29%) in optB88-vdW and 0.29 (25%) in RPBE. In rev-vdW-DF2, all of them were too strong. RPBE's error is mostly that of NH₃ and two alkanes, which it binds too weakly or not at all. In rev-vdW-DF2, 7 differences between them of over 0.2 eV (0.61 on average) were 25% off, and 100% had the right sign. So rev-vdW-DF2 missed our pass mark (0.2 eV and 25%, with differences under 50% off and 85% right in sign). Trends between faces are barely tested. No measured case had a halogen, a precursor or a large ligand, or was on Mo or a compound.", "A random 75 early fragments were searched again, about three times as hard and from another seed. In rev-vdW-DF2 that found a state over 0.1 eV lower (3% of a mean formation energy) in 6 of them, by at most 0.8 eV. The larger ones among them had had about 50 to 65 starts on PET-MAD, where later ones have 112."], "adsorption_energy_eV": {"reaction": "cyclo[C(CH2CH3)CH2CH2CH2CH2CH](g) → cyclo[C(CH2CH3)CH2CH2CH2CH2CH]*", "rev-vdW-DF2": -1.6, "r²SCAN+rVV10": -1.86, "optB88-vdW": -1.52, "RPBE": 0.23, "range": "2.09 eV, 160% of their mean size (0.34 eV without RPBE)", "signs": "differ, but only by RPBE's"}, "formation_energy_eV": {"reaction": "8 CH4(g) → cyclo[C(CH2CH3)CH2CH2CH2CH2CH]* + 9 H2(g)", "rev-vdW-DF2": 4.73, "r²SCAN+rVV10": 5.33, "optB88-vdW": 4.8, "RPBE": 7.73, "range": "3.00 eV, 53% of their mean size (0.60 eV without RPBE)", "signs": "agree"}, "desorption": {"about": "Whole, by detailed balance with an ideal gas, assuming that every collision sticks with no barrier, on 15 sites a nm². It may react sooner. The adsorbate's atoms vibrate harmonically on a rigid slab, with imaginary modes and those under 50 cm⁻¹ raised to that, which understates the entropy of what is loosely bound.", "°C": [200, 300, 400], "rev-vdW-DF2_zero_point_change_on_adsorbing_eV": -0.12, "free_energy_of_adsorption_at_10_Pa_eV": {"rev-vdW-DF2": [-0.29, 0.0, 0.29], "r²SCAN+rVV10": [-0.54, -0.25, 0.04], "optB88-vdW": [-0.2, 0.09, 0.38]}, "log10_rate_constant_per_s": {"rev-vdW-DF2": [0.8, 3.9, 6.0], "r²SCAN+rVV10": [-1.9, 1.6, 4.1], "optB88-vdW": [1.7, 4.7, 6.7], "range": [3.6, 3.1, 2.6]}, "unbound_at_this_structure_or_too_weakly_bound_for_a_rate_in": ["RPBE"]}, "in_rev-vdW-DF2": {"bonded": "H to 1 Mo (×3); C to 1 Mo (×2); C to 3 Mo", "bonds_to_the_slab_Å": {"H6–Mo(s)": [2.05], "C8–Mo(s)": [2.22], "C9–Mo(s)": [2.36, 2.45, 2.55], "H10–Mo(s)": [2.09], "C11–Mo(s)": [2.5], "H12–Mo(s)": [1.95]}, "own_bonds_Å": {"C1–C5": 1.54, "C5–C8": 1.53, "C8–C9": 1.51, "C9–H10": 1.15, "C9–C11": 1.52, "C11–H12": 1.18, "C11–C14": 1.54, "C14–C17": 1.52, "C8–C20": 1.54, "C17–C20": 1.52}, "bader_charge_e": -0.69, "bader_charges_e": {"C1": 0.02, "C5": 0.04, "C8": -0.21, "C9": -0.36, "C11": -0.03, "C14": 0.05, "C17": 0.05, "C20": 0.04}, "work_function_eV": {"clean": 4.84, "with_it": 3.8}, "d_band_centre_of_the_bonded_atoms_when_clean_eV": -0.21, "largest_move_of_a_slab_atom_Å": 0.13, "wavenumbers_cm-1": "64 77 85 111 137 156 198 207 252 268 322 326 400 435 453 557 588 676 731 747 832 843 862 899 929 983 1012 1021 1041 1061 1076 1080 1131 1149 1174 1203 1233 1242 1258 1272 1297 1308 1315 1325 1350 1373 1390 1413 1428 1440 1446 1588 2048 2438 2550 2708 2878 2915 2924 2937 2953 2961 2965 2972 3004 3011", "poses_and_their_eV_above_it_on_the_structures_mesh": [["H to 1 Mo (×3); C to 1 Mo (×2); C to 3 Mo", 0.0], ["H to 1 Mo (×3); C to 1 Mo (×2); C to 2 Mo", 0.02], ["H to 1 Mo (×3); C to 1 Mo (×2); C to 3 Mo", 0.03]], "structure_Å": "C1 0.00 0.00 4.06; H2 -0.60 0.88 4.34; H3 1.04 0.34 3.94; H4 -0.03 -0.71 4.90; C5 -0.54 -0.63 2.77; H6 -0.48 0.25 2.05; H7 -1.61 -0.87 2.87; C8 0.21 -1.86 2.27; C9 1.65 -1.58 1.89; H10 1.84 -0.45 2.02; C11 2.79 -2.33 2.57; H12 3.48 -2.97 1.86; H13 3.52 -1.61 2.98; C14 2.38 -3.37 3.63; H15 2.24 -2.84 4.59; H16 3.20 -4.09 3.76; C17 1.07 -4.07 3.27; H18 0.84 -4.86 4.01; H19 1.20 -4.62 2.30; C20 -0.06 -3.06 3.19; H21 -1.00 -3.55 2.89; H22 -0.23 -2.69 4.22; Mo(s) -0.80 0.15 0.03; Mo(s) 0.18 -2.41 0.12; Mo(s) 2.88 -2.46 0.08; Mo(s) 2.00 0.12 0.02"}, "run_times": ["a search for a fragment's poses with the learned potential PET-MAD (86 atoms): 263 s on 16 vCPUs (AMD EPYC).", "relaxations with a learned potential, and not DFT (86 atoms): 25 s on one shared H100.", "rev-vdW-DF2 relaxation of a slab, 6 runs (64 to 86 atoms): 29 to 224 s each on 16 vCPUs (AMD EPYC).", "rev-vdW-DF2 single point on a slab, with a search for lower electronic states, 4 runs (64 to 86 atoms): 20 to 281 s each on 16 vCPUs (AMD EPYC).", "r²SCAN+rVV10 single point on a slab, with a search for lower electronic states, 2 runs (64 to 86 atoms): 146 to 166 s each on 16 vCPUs (AMD EPYC).", "optB88-vdW single point on a slab, with a search for lower electronic states, 2 runs (64 to 86 atoms): 41 to 42 s each on 16 vCPUs (AMD EPYC).", "RPBE single point on a slab, with a search for lower electronic states, 2 runs (64 to 86 atoms): 41 to 45 s each on 16 vCPUs (AMD EPYC).", "rev-vdW-DF2 force constants of an adsorbate by finite differences in the DFT code, 4 runs (86 atoms): 412 to 426 s each on 16 vCPUs (AMD EPYC)."]}